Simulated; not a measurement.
{"formula": "Zn2Ge3O8", "space_group": "C2/m", "property": "band gap", "method": {"name": "HSE06, without phonons or spin–orbit coupling, but for the values that name the coupling", "program": "dft"}, "notes": ["Coordinates of k are in the reciprocal axes of the conventional cell."], "caution": "The crystal's structure or ground state is in some doubt; see the notes after the results.", "values": {"band_gap_eV": 4.19, "gap_type": "indirect", "valence_top_at": "zone-boundary point k = (0, 0, 0.5)", "conduction_bottom_at": "Γ", "least_direct_gap_eV": 4.25, "least_direct_gap_at": "Γ", "band_gap_with_spin_orbit_eV": 4.19}, "structure": {"cell": {"a": 9.794, "b": 5.693, "c": 4.926, "beta": 101.47}, "sites": [["Zn", "4i", 0.2929, 0, 0.9027], ["Ge", "2a", 0, 0, 0], ["Ge", "4h", 0, 0.2578, 0.5], ["O", "4i", 0.0993, 0, 0.3664], ["O", "4i", 0.3944, 0, 0.6006], ["O", "8j", 0.1137, 0.2261, 0.8645]], "relaxed_in": "r²SCAN", "starting_structure": "a calculated one from the Alexandria database"}, "ground_state": {"method": "r²SCAN", "program": "dft", "energy_above_hull_meV_per_atom": 34, "band_gap_eV": 2.91, "magnetic_order": "none"}, "notes_on_the_results": {"notes": ["Spin–orbit coupling doesn't change the gap in r²SCAN on this structure, and so is taken not to change HSE06's.", "The remaining notes are on the crystal's structure and ground state.", "Another structure of this formula, one from the Materials Project in space group P4_332, lies 28 meV per atom below the crystal."], "on_the_method": {"known_error": "In our tests on crystals other than halides to which it gave 4 to 6 eV, HSE06 missed 14 measured band gaps by 0.4 eV on average, nearly always too narrow, and 28 edges of absorption by as much, either way."}}, "run_times": {"this_property": ["HSE06 single point (13 atoms, 64 k-points): 8 s on 16 vCPUs (AMD EPYC).", "r²SCAN+SOC single point with band energies (13 atoms, 64 k-points, with a search for the band edges over many further k-points): 11 s on 16 vCPUs (AMD EPYC).", "Together these used 5.1 vCPU-minutes.", "Of these, the runs added for a study of the band edges with spin–orbit coupling (methods run: r²SCAN+SOC) used 2.9 vCPU-minutes.", "A calculation may also rest on runs that weren't added for it."]}}